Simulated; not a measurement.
{"formula": "Zn2V3O8", "space_group": "P6_3mc", "property": "spontaneous polarisation and its reversal", "method": {"name": "r²SCAN+U (U = 1 eV on V), with a search for a non-polar structure from which the Berry phase could be followed, at 0 K", "program": "The DFT code, with our own scripts for that search", "known_error": "The error of these figures isn't known, since our tests against measurement counted no such run."}, "notes": ["References were sought only in the crystal's primitive cell. An antipolar order that needs a larger cell wasn't tried, and could lie far lower, even below the crystal.", "The remaining notes are on the crystal's structure and ground state.", "r²SCAN+U can choose the wrong magnetic order, or give one to a crystal that really has none.", "A U can give moments to a compound with one d electron that really has none, as it does the metal SrVO₃, and VO₂, whose ions really pair."], "caution": "Some of these results are doubtful; see the notes after them.", "values": {"spontaneous_polarisation_μC_per_cm2": null, "switching_barrier_upper_bound_meV_per_atom": null, "polar_well_depth_upper_bound_meV_per_atom": null, "ideal_switching_field_upper_bound_MV_per_cm": null}, "structure": {"cell": {"a": 5.806, "c": 9.385}, "sites": [["Zn", "2b", "1/3", "2/3", 0], ["Zn", "2b", "1/3", "2/3", 0.3998], ["V", "6c", 0.161, 0.839, 0.6813], ["O", "2a", 0, 0, 0.0689], ["O", "2b", "1/3", "2/3", 0.791], ["O", "6c", 0.1632, 0.8368, 0.2792], ["O", "6c", 0.4832, 0.5168, 0.5624]], "relaxed_in": "r²SCAN+U (U = 1 eV on V)", "starting_structure": "a calculated one from the Materials Project"}, "ground_state": {"method": "r²SCAN+U", "program": "dft", "energy_above_hull_meV_per_atom": 35, "magnetic_order": "ferromagnetic", "kind_of_order_is_decided_in_this_method": false}, "notes_on_the_results": {"notes": ["Those differ slightly, which adds to the error of any difference between the runs, and can by itself fail a check.", "No polarisation or barrier is given. The reference is a non-polar structure halfway to the reversed crystal, but the electrons' state and its Berry phase couldn't be followed smoothly to it. Each atom is taken straight to a nearby place of its kind in the reversed copy, so routes on which a group turns far, and most on which layers slide, aren't tried.", "Relaxed with its symmetry held, the reference has space group C2/c, and came out 182 meV per atom above the crystal.", "With its own axes and origin, it has a = 7.421 Å, b = 9.652 Å, c = 9.058 Å and beta = 94.24°, with Zn at 8f (0.0599, 0.137, 0.0296), V at 4e (0, 0.6593, 0.25), V at 8f (0.192, 0.3783, 0.2717), O at 8f (0.0479, 0.2997, 0.3869), O at 8f (0.132, 0.0445, 0.6034), O at 8f (0.1414, 0.4595, 0.6704) and O at 8f (0.1697, 0.2318, 0.8517).", "Another reference, in space group P6_3/mmc, lies 753 meV per atom above the crystal. It gives no polarisation, since it came out with no gap, or one under 0.15 eV, which in a magnet may be a failing of the calculation.", "The lowest reference did relax, but we give no depth for the polar well where a calculation on its route failed or is in doubt.", "With a U this crystal's electrons have several states, which weren't searched again in the reference. That could therefore lie lower, so its energy, the well's depth and the field aren't given as values. Where a reference slides back into the crystal, it is relaxed again from a symmetric filling of the orbitals, which can leave it tens of meV per atom too high.", "The remaining notes are on the crystal's structure and ground state.", "Another structure of this formula, one from the Materials Project in space group P31c, lies 7 meV per atom below the crystal.", "The magnetic order is undecided, since the lowest states are too close to rank with confidence."]}, "run_times": {"this_property": ["r²SCAN+U relaxation, 4 runs (26 atoms, spin-polarised): from 35 s (63 k-points, 2 steps) to 2.4 min (60 k-points, 20 steps) on 16 vCPUs (AMD EPYC), summing to 4.2 min.", "r²SCAN+U single point, 2 runs (26 atoms, spin-polarised): 45 s (448 k-points) and 50 s (120 k-points) on 16 vCPUs (AMD EPYC).", "r²SCAN+U single point with band energies, 3 runs (26 atoms, 120 k-points, spin-polarised): from 56 s (bands at 27 k-points) to 99 s (bands at 136 k-points) on 16 vCPUs (AMD EPYC), summing to 3.8 min.", "r²SCAN+U single point with Berry-phase polarisation, 13 runs (26 atoms, 75 k-points, spin-polarised): 2.0 to 3.3 min each on 16 vCPUs (AMD EPYC), summing to 35 min.", "r²SCAN+U single point with Berry-phase polarisation (26 atoms, 75 k-points, spin-polarised): 29 s on 4 vCPUs (AMD EPYC).", "Together these used 12 vCPU-hours."]}}